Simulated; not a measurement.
{"formula": "PbMgCd2F8", "space_group": "P2/m", "property": "Bader charges", "method": {"name": "r²SCAN, with Bader's analysis of the density", "program": "our DFT code", "known_error": "In our tests on over 100 crystals, our DFT code's and VASP's mean charges of an element differed by 0.01 e in the median, and by about 0.3 e at most, in perchlorates, where our DFT code's match a calculation with all the electrons."}, "notes": ["A Bader charge is not an oxidation state: in a salt it's usually smaller, and in an alloy it also counts how the atoms share the space.", "Our own script averages the atoms' charges, and gives any maximum of the density on a bond between two like atoms of a non-metal or metalloid to those atoms.", "The values leave out spin–orbit coupling.", "The remaining notes are on the crystal's structure and ground state.", "Without spin–orbit coupling, the gap in r²SCAN of a halide of Tl or Pb is typically about 10% too narrow.", "With spin–orbit coupling a gap in r²SCAN is usually too narrow, so it needn't be nearer the real one than the gap without."], "structure": {"cell": {"a": 5.025, "b": 7.029, "c": 5.072, "beta": 90.89}, "sites": [["Pb", "1a", 0, 0, 0], ["Mg", "1b", 0, 0.5, 0], ["Cd", "2l", 0.5, 0.2674, 0.5], ["F", "2m", 0.3712, 0, 0.7141], ["F", "2n", 0.3021, 0.5, 0.7344], ["F", "4o", 0.1695, 0.2911, 0.2104]], "relaxed_in": "r²SCAN", "starting_structure": "a calculated one from the Alexandria database"}, "values": {"mean_charges_e": {"Pb": 1.63, "Mg": 1.8, "Cd": 1.51, "F": -0.81}, "mean_basin_volumes_Å3": {"Pb": 21.8, "Mg": 4.6, "Cd": 14.8, "F": 15.4}}, "ground_state": {"method": "r²SCAN", "program": "our DFT code", "energy_above_hull_meV_per_atom": 69, "magnetic_order": "none"}, "run_times": {"this_property": ["Our DFT code, r²SCAN single point with Bader charges (12 atoms, 216 k-points): 45 s on 4 vCPUs (Intel Xeon)."]}}